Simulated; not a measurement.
{"formula": "C6H8N4", "space_group": "Pna2_1", "property": "relaxed structure and formation energy", "method": {"name": "r²SCAN+rVV10", "program": "dft", "known_error": "On molecular and organic crystals with hydrogen in our tests, none with a Hubbard U, it put 14 formation energies 0.1 eV per atom below their measured enthalpies, and made volumes 5% too small, on average. Its competing phases and elements may have used any of our builds. Put on one zero, their energies agreed within 0.13 meV per atom in nine of ten, but about one magnetic run in fifty ended in another state."}, "notes": ["The hull is built from a list of measured and predicted phases of these elements, in the same method. Most of those were relaxed by a learned potential and then loosely by DFT, which in a few left the potential's cell as it was.", "The formation energy leaves out zero-point energy, which matters with so much hydrogen, and in our tests those of compounds rich in N–H bonds lay 0.06 to 0.19 eV per atom below their measured enthalpies.", "The cohesive energy is relative to free atoms, and not to free molecules.", "An organic compound can lie far above the hull and still keep, since its bonds change only over high barriers.", "The groups are judged by their atoms' distances, and leave out bonds to metals.", "A label such as C1 counts that element's sites, in the structure's order.", "The formation energy is relative to graphite, H₂ molecules and N₂ molecules.", "Our list of phases has no other structure of this formula, so none was compared."], "caution": "Some of these results are doubtful; see the notes after them.", "values": {"formation_energy_eV_per_atom": -0.065, "energy_above_hull_meV_per_atom": 161, "cohesive_energy_eV_per_atom": 4.74, "band_gap_eV": 1.42, "gap_is_direct": false, "least_direct_gap_eV": 1.46, "density_g_per_cm3": 1.56, "volume_Å3_per_atom": 8.04, "magnetic_order": "none", "covalent_groups_of_non_metals_per_formula_unit": {"C6H8N4": 1}, "dimensions_of_bonding": 0, "is_polar": true, "nearest_neighbours_Å": {"H–N": 1.01, "C–H": 1.08, "C–N": 1.3}, "neighbours": {"C1 and C6": "1 H at 1.08 Å and 2 C at 1.37 to 1.42 Å (C–C–C 122 to 123°)", "C2, C3, C4 and C5": "1 N at 1.30 to 1.34 Å and 2 C at 1.37 to 1.49 Å", "H1, H4 and H7": "1 N at 1.01 to 1.02 Å, facing 1 N at 2.02 to 2.24 Å (N–H···N 148 to 159°)", "H2 and H8": "1 N at 1.02 Å, facing 1 N at 2.84 to 2.88 Å (N–H···N 110 to 156°, beyond van der Waals contact)", "H3 and H6": "1 C at 1.08 Å", "H5": "1 N at 1.01 Å, facing 1 N at 2.52 Å (N–H···N 151°)", "N1 and N4": "2 H at 1.01 to 1.02 Å (118° apart) and 1 C at 1.34 Å", "N2 and N3": "1 H at 1.02 Å and 1 C at 1.30 Å"}, "lowest_mixture_of_other_formulas": [{"formula": "NH3", "space_group": "P2_13", "share_of_atoms": 0.444, "formation_energy_eV_per_atom": -0.365, "structure_is_from": "the Materials Project"}, {"formula": "C3H6N6", "space_group": "P2_1/c", "share_of_atoms": 0.278, "formation_energy_eV_per_atom": -0.23}, {"formula": "C", "share_of_atoms": 0.278}], "energy_above_that_mixture_meV_per_atom": 161}, "measured": ["Measured at 100 K: a = 10.715 Å, b = 7.784 Å and c = 7.291 Å (Sosoe et al., The Journal of Organic Chemistry, 2023; COD 4039023). The relaxed volume is 4.8% smaller. In the measured cell, the relaxed fractional coordinates put every atom but H within 0.05 Å of its measured place, and every H within 0.24 Å. A measured place of H is often rough, above all where it was found with X-rays, which hardly see H and put it too near the atom that it is bonded to.", "Measured: volume 8.45 Å³/atom (100 K, diffraction)."], "structure": {"cell": {"a": 10.637, "b": 7.703, "c": 7.069}, "sites": [["C", "4a", 0.0052, 0.1479, 0], ["C", "4a", 0.0571, 0.3076, 0.0344], ["C", "4a", 0.0672, 0.99, 0.0474], ["C", "4a", 0.1787, 0.3203, 0.1382], ["C", "4a", 0.1941, 0.0029, 0.1365], ["C", "4a", 0.242, 0.1629, 0.1834], ["H", "4a", 0.0411, 0.5744, 0.0129], ["H", "4a", 0.0636, 0.1557, 0.4549], ["H", "4a", 0.0852, 0.8602, 0.4299], ["H", "4a", 0.0762, 0.5458, 0.4006], ["H", "4a", 0.1576, 0.3569, 0.7238], ["H", "4a", 0.1681, 0.6726, 0.755], ["H", "4a", 0.2152, 0.736, 0.1413], ["H", "4a", 0.1965, 0.9661, 0.7467], ["N", "4a", 0.0054, 0.4565, 0.9748], ["N", "4a", 0.0233, 0.8351, 0.0163], ["N", "4a", 0.2188, 0.4756, 0.1795], ["N", "4a", 0.2448, 0.3539, 0.6676]], "relaxed_in": "r²SCAN+rVV10", "before_relaxation": {"source": "a measured one from the Crystallography Open Database", "space_group": "Pna2_1", "cell": {"a": 10.715, "b": 7.784, "c": 7.291}, "sites": [["C", "4a", 0.0081, 0.1502, 0], ["C", "4a", 0.0582, 0.3063, 0.0355], ["C", "4a", 0.0688, 0.9908, 0.0477], ["C", "4a", 0.178, 0.318, 0.1408], ["C", "4a", 0.1941, 0.0032, 0.1397], ["C", "4a", 0.239, 0.161, 0.1848], ["H", "4a", 0.038, 0.557, 0.0112], ["H", "4a", 0.055, 0.157, 0.4602], ["H", "4a", 0.0708, 0.8547, 0.4409], ["H", "4a", 0.076, 0.547, 0.4272], ["H", "4a", 0.171, 0.345, 0.7212], ["H", "4a", 0.1842, 0.6667, 0.7496], ["H", "4a", 0.218, 0.742, 0.1412], ["H", "4a", 0.218, 0.964, 0.7402], ["N", "4a", 0.0079, 0.4551, 0.9784], ["N", "4a", 0.0256, 0.8383, 0.0167], ["N", "4a", 0.2166, 0.471, 0.1816], ["N", "4a", 0.2477, 0.3526, 0.6732]]}}, "notes_on_the_results": {"notes": ["DFT reaches this structure both by itself and after a learned potential has taken the relaxation's first steps. No distortion of lower symmetry was looked for, except any that an order of spins or orbitals brings, so the crystal may be unstable against one.", "The strongest bonds, judged by their lengths, form separate C₆H₈N₄ groups, and the shortest contact between those is H–N at 2.02 Å. Between atoms other than H it is N–N at 2.94 Å.", "The relaxed crystal is itself among the listed phases, and the Materials Project or the COD lists a sample in its space group.", "No moments survive from a start with parallel spins.", "The band gap is indirect, from a point near k = (0, 0.42, 0) to the zone-boundary point k = (0, 0.5, 0.5). The least direct gap lies at a point near k = (0, 0.42, 0). Here k is in the reciprocal axes of the conventional cell.", "In our tests on crystals of molecules, so narrow a gap in r²SCAN+rVV10 was typically 25 to 40% narrower than HSE06's, which may itself be too narrow."]}, "run_times": {"relaxation_and_ground_state": ["The learned potential PET-MAD, first guess at the structure, which DFT may not use (72 atoms): 40 s on 4 vCPUs (AMD EPYC).", "r²SCAN+rVV10 single point, 2 runs (72 atoms, spin-polarised): 41 s (3×3×3 k-mesh) and 42 s (24 k-points) on 16 vCPUs (Intel Xeon).", "r²SCAN+rVV10 relaxation, 4 runs (72 atoms): from 14 s (72 k-points, 2 steps) to 64 s (3×3×3 k-mesh, 13 steps) on 16 vCPUs, summing to 2.2 min.", "r²SCAN+rVV10 single point with band energies, 3 runs (72 atoms, 24 k-points): from 9 s (bands at 7 k-points) to 42 s (bands at 44 k-points) on 16 vCPUs, summing to 62 s.", "Together these used 77 vCPU-minutes."]}}